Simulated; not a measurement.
{"formula": "ScCo4Zn8", "space_group": "I4/mmm", "property": "electric field gradients and quadrupole couplings", "method": {"name": "r²SCAN", "program": "dft", "known_error": "In our tests on 74 crystals, none a known magnet or with a U, 83 quadrupole couplings lay typically 10% from the measured ones, but small ones can be far off, and in four salts with nearly degenerate d orbitals Fe's Mössbauer splittings were mostly 1.6 to 3 times too large."}, "notes": ["The gradients are for atoms at rest. Vzz is the tensor's principal value of largest size. A coupling is the size of eQVzz/h, for the isotope's tabulated quadrupole moment Q (Stone, IAEA, INDC(NDS)-0833, 2021). A site's number counts its element's sites in the structure's order.", "The gradients are those of the magnetic state, whose order, uneven filling of the orbitals or slight distortion can give a site a gradient or an asymmetry that the structure's symmetry forbids. Where it makes a site's atoms differ, the largest is given. An NQR line leaves out the hyperfine field of that order, which would split it.", "The remaining notes are on the crystal's structure and ground state.", "r²SCAN puts the magnetic metals Cr, Fe and Co too low in energy beside many of their compounds, so one that has been made can seem unstable, most of all where that element is among its competing phases.", "r²SCAN can give a metal moments that are too large, or that the real one lacks, and can choose the wrong order."], "caution": "Some of these results are doubtful; see the notes after them.", "values": {"sites": {"Sc": {"Vzz_1e21_V_per_m2": 3.1, "asymmetry": 0.0, "Vzz_axis": "along c", "isotope": "45Sc", "quadrupole_coupling_size_MHz": 16.5, "highest_NQR_line_MHz": 3.53}, "Co": {"Vzz_1e21_V_per_m2": 2.07, "asymmetry": 0.2, "isotope": "59Co", "quadrupole_coupling_size_MHz": 21.0, "highest_NQR_line_MHz": 4.48}, "Zn1": {"Vzz_1e21_V_per_m2": -7.2, "asymmetry": 0.46, "isotope": "67Zn", "quadrupole_coupling_size_MHz": 21.3, "highest_NQR_line_MHz": 6.14}, "Zn2": {"Vzz_1e21_V_per_m2": -7.35, "asymmetry": 0.65, "isotope": "67Zn", "quadrupole_coupling_size_MHz": 21.7, "highest_NQR_line_MHz": 6.08}}}, "structure": {"cell": {"a": 8.533, "c": 4.857}, "sites": [["Sc", "2a", 0, 0, 0], ["Co", "8f", 0.25, 0.25, 0.25], ["Zn", "8i", 0.3352, 0, 0], ["Zn", "8j", 0.2789, 0.5, 0]], "relaxed_in": "r²SCAN", "starting_structure": "a calculated one from the Alexandria database"}, "ground_state": {"method": "r²SCAN", "program": "dft", "energy_above_hull_meV_per_atom": 8, "magnetic_order": "ferromagnetic"}, "notes_on_the_results": {"notes": ["At Co, Zn1 and Zn2, a coarser mesh of k-points may change the gradient by up to a quarter, or by 0.04 × 10²¹ V/m² where it is small."]}, "run_times": {"this_property": ["r²SCAN single point with electric field gradients, 2 runs (13 atoms, spin-polarised): 30 s (500 k-points) and 61 s (1,215 k-points) on 16 vCPUs (AMD EPYC)."]}}